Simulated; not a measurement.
{"formula": "CaIn2O4", "space_group": "Fd-3m", "property": "Seebeck coefficient against doping and temperature", "of": {"carriers": "electrons"}, "method": {"name": "Boltzmann equation at a constant relaxation time, on HSE06's bands with spin–orbit coupling, as our own script fitted them to its levels and r²SCAN's", "program": "The DFT code and BoltzTraP2 26.3.1"}, "notes": ["BoltzTraP2 interpolated the bands from 46 k-points that symmetry leaves distinct, and misses further points near the edges by about 3 meV.", "Each mass is that of one parabolic band with as many electrons and the same conductivity or Seebeck coefficient.", "While one sign of carrier conducts, the coefficient depends on how the relaxation time changes with energy, and not on its length. The second set of values has scattering in proportion to the density of states, which in doped crystals missed measurements by more, nearly always falling short, and sometimes had the wrong sign.", "The highest power factor is sought among the dopings of 10¹⁷ to 10²¹ per cm³ that give the coefficient the carriers' own sign, and leave the Fermi level within 0.5 eV of the gap.", "Doping only moves the Fermi level in the static crystal's bands, which is crude at 10²¹ per cm³. Phonon drag and polarons are left out, and whether the crystal can be so doped or so heated isn't calculated.", "The remaining notes are on the crystal's structure and ground state.", "The gap in r²SCAN is typically 20 to 30% too narrow, by our tests."], "caution": "Some of these results are doubtful; see the notes after them.", "structure": {"origin_choice": 2, "cell": {"a": 9.28}, "sites": [["Ca", "8a", 0.125, 0.125, 0.125], ["In", "16d", 0.5, 0.5, 0.5], ["O", "32e", 0.264, 0.264, 0.264]], "relaxed_in": "r²SCAN", "starting_structure": "a calculated one from the Materials Project"}, "values": {"net_doping_per_cm3": [1e+18, 1e+19, 1e+20, 1e+21], "seebeck_coefficient_microvolt_per_K": {"300 K": [-348, -163, -46, null], "600 K": [-437, -244, -87, null], "900 K": [-491, -295, -123, null]}, "seebeck_coefficient_with_scattering_by_density_of_states_microvolt_per_K": {"300 K": [-299, -125, -28, null], "600 K": [-389, -199, -56, null], "900 K": [-441, -247, -84, null]}, "conductivity_over_relaxation_time_1e18_per_ohm_m_s": {"300 K": [0.086, 0.86, 8.1, null], "600 K": [0.084, 0.84, 8.0, null], "900 K": [0.082, 0.82, 7.8, null]}, "fermi_level_above_the_conduction_band_bottom_eV": {"300 K": [-0.04, 0.04, 0.23, null], "600 K": [-0.13, 0.0, 0.22, null], "900 K": [-0.25, -0.06, 0.21, null]}, "conductivity_mass_in_electron_masses": {"300 K": [0.33, 0.33, 0.35, null], "600 K": [0.33, 0.34, 0.35, null], "900 K": [0.34, 0.34, 0.36, null]}, "seebeck_mass_in_electron_masses": {"300 K": [0.32, 0.32, 0.33, null], "600 K": [0.32, 0.32, 0.33, null], "900 K": [0.33, 0.33, 0.33, null]}, "highest_power_factor_over_relaxation_time_1e10_W_per_m_K2_s": {"300 K": 2.4, "600 K": 6.5, "900 K": 12}, "doping_at_that_power_factor_per_cm3": {"300 K": 2e+19, "600 K": 5e+19, "900 K": 8e+19}, "seebeck_coefficient_at_that_power_factor_microvolt_per_K": {"300 K": -130, "600 K": -131, "900 K": -135}, "gap_of_these_bands_eV": 3.56}, "ground_state": {"method": "r²SCAN", "program": "dft", "energy_above_hull_meV_per_atom": 16, "magnetic_order": "none"}, "notes_on_the_results": {"notes": ["The bands are r²SCAN's, corrected by a fit to HSE06's own levels at 36 k-points. Near the edges the fit misses a point that is left out of it by about 3 meV, on average.", "The bands have a gap of 3.56 eV, against a gap of 2.64 eV in r²SCAN with spin–orbit coupling.", "Within 0.3 eV of their bottom, the conduction bands have minima at Γ (one valley).", "A null Seebeck coefficient at one doping is where the Fermi level would lie over 0.5 eV beyond the gap, which wasn't calculated.", "The remaining notes are on the crystal's structure and ground state.", "The crystal lies 16 meV per atom above another structure of this formula, one built by analogy with a form of SrIn₂O₄, in space group Pnma."], "on_the_method": {"known_error": "In our only tests with gaps over 1 eV in r²SCAN, on three oxides and TiCoSb, whose gaps reach 2.2 eV, it fell short of all 14 measured coefficients, typically by a third."}}, "run_times": {"this_property": ["r²SCAN+SOC single point with band energies, 3 runs (14 atoms, 4×4×4 k-mesh): from 12 s (bands at 16 k-points) to 21 s (bands at 45 k-points) on 16 vCPUs (AMD EPYC), summing to 46 s.", "r²SCAN+SOC single point with band energies, 2 runs (14 atoms, 4×4×4 k-mesh, bands at 3 k-points): 12 to 20 s each on 4 vCPUs (AMD EPYC).", "Gaussian-process model of a hybrid's correction to the bands, 3 runs: 1 to 2 s each on 4 vCPUs (Intel Xeon), summing to 4 s.", "HSE06+SOC single point with band energies, 2 runs (14 atoms, 16 k-points, light settings): 94 s (bands at 15 k-points) and 2.3 min (bands at 18 k-points) on 16 vCPUs (AMD EPYC).", "BoltzTraP2, band interpolation and Boltzmann transport (14 atoms, 12 bands, 46 irreducible k-points): 6 s on 4 vCPUs (Intel Xeon).", "BoltzTraP2, band interpolation and search for valleys (14 atoms, 12 bands, 46 irreducible k-points): 2 s on 4 vCPUs (Intel Xeon).", "Together these used 78 vCPU-minutes."]}}